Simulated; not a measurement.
{"formula": "Y4AlGe8", "space_group": "Pmm2", "property": "optical response and colour of a metal", "method": {"name": "r²SCAN", "program": "dft", "known_error": "In our tests on 21 metals, its reflectance near 633 nm missed the measured one by 4 percentage points in the median, but by 19 to 28 in copper, TiN and AuAl₂, and in an earlier test by 38 in VN."}, "notes": ["The spectrum is that of independent particles, without local fields or spin–orbit coupling. The free electrons' damping isn't calculated, but taken as 0.1 eV. The transitions between bands are smeared by 0.1 eV, and their lifetimes, which would smooth peaks and dips, are left out.", "A reflectance is a flat surface's at normal incidence, and the colour is that of its mirror reflection in daylight. They and ε are means over polarisations. The film is free-standing and has that mean ε, and the sunlight is AM1.5G. The sphere is far smaller than the wavelength, and a value for a range is a mean over photon energy.", "The lowest plasmon is taken as the first energy at which ε₁ rises through zero with an ε₂ under 2, or under 5 if that zero is sharp. The strongest peak of energy loss can lie far higher. Over 8 eV ε₁ often grazes zero, so the plasmon can be many eV wide, and another zero could have counted. Its energy hasn't been tested against measurement."], "values": {"unscreened_plasma_energy_of_free_electrons_eV": 3.34, "least_unscreened_plasma_energy_over_polarisations_eV": 1.5, "polarisation_of_plasmon_and_onset": "along a", "lowest_plasmon_eV": 15.59, "interband_onset_eV": null, "reflectance_percent": {"450 nm": 52, "550 nm": 58, "633 nm": 62, "650 nm": 63}, "permittivity_at_633_nm": {"ε1": -6.8, "ε2": 22}, "interband_ε2": {"0.5 eV": 124, "0.75 eV": 71, "1 eV": 42, "1.25 eV": 34, "1.5 eV": 28, "2 eV": 21, "3 eV": 14, "5 eV": 8.6}, "plasmonic_quality_−ε1/ε2_at_633_nm": 0.31, "colour_CIELAB": {"L*": 81, "a*": 1, "b*": 6, "C*": 6}, "sunlight_absorbed_by_an_opaque_piece_percent": 36, "daylight_through_a_10_nm_film_percent": 23, "width_of_hyperbolic_range_eV": 0.0, "absorption_of_a_small_sphere_in_water_um2_per_um3": {"400 to 700 nm": 15, "700 to 1350 nm": 4.0}, "mean_interband_ε2_from_800_to_2500_nm": 54}, "structure": {"cell": {"a": 3.973, "b": 4.157, "c": 16.512}, "sites": [["Y", "1a", 0, 0, 0], ["Y", "1b", 0, 0.5, 0.4855], ["Y", "1c", 0.5, 0, 0.2058], ["Y", "1d", 0.5, 0.5, 0.6954], ["Al", "1a", 0, 0, 0.7703], ["Ge", "1a", 0, 0, 0.3493], ["Ge", "1a", 0, 0, 0.6248], ["Ge", "1b", 0, 0.5, 0.1529], ["Ge", "1b", 0, 0.5, 0.8581], ["Ge", "1c", 0.5, 0, 0.5257], ["Ge", "1c", 0.5, 0, 0.8608], ["Ge", "1d", 0.5, 0.5, 0.0549], ["Ge", "1d", 0.5, 0.5, 0.342]], "relaxed_in": "r²SCAN", "starting_structure": "a calculated one from the Materials Project"}, "ground_state": {"method": "r²SCAN", "program": "dft", "energy_above_hull_meV_per_atom": 69, "magnetic_order": "none"}, "notes_on_the_results": {"notes": ["The free electrons' plasma energy is 3.34 eV (4.1 along a, 3.8 along b and 1.5 along c). The plasmon is given for light polarised along a, where the crystal conducts best. That polarisation's ε₁ first rises through zero at 3.02 eV, but with an ε₂ of 15 that is too damped to count as a plasmon. The lowest zero that is sharp, or has little loss, is the plasmon at 15.59 eV.", "For light polarised along a, the ε₂ of the transitions between bands is already over 1 at 0.3 eV, the lowest energy that is looked at, so no onset is given. A clear window, in which it stays under 1 just above the plasmon, is looked for only where the plasmon lies under 5 eV.", "At 633 nm, depending on the polarisation, it reflects 67% along a, 58% along b and 61% along c, a contrast of 8 points by the unrounded values.", "The absorption of a small sphere of it in water has no strong, clear peak between 0.5 and 5 eV, but rises to 62 μm² per μm³ by 5 eV. The sphere's plasmon needs ε₁ near −3.5 and a small ε₂.", "From 0.3 eV, the lowest energy that is looked at, to 1.82 eV, ε₁ is negative for one polarisation and positive for another, and that is the widest of several such stretches. But to count as hyperbolic it has to be larger in size than ε₂ in both, and no such range is 0.05 eV wide. Within that stretch it comes nearest at 0.32 eV, where ε is −112 + 238i along a, −40 + 235i along b and 48 + 68i along c."]}, "run_times": {"this_property": ["r²SCAN single point with independent-particle optics (13 atoms, 224 k-points, 112-point k-mesh for the optics, 179 bands, k·p interpolation between the k-points): 3.4 min on 4 vCPUs (Intel Xeon)."]}}